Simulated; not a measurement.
{"formula": "Na3Fe(PO4)2", "space_group": "C2/c", "property": "magnetic ground state among collinear orders", "method": {"name": "r²SCAN+U (U = 2.5 eV on Fe)", "program": "dft", "known_error": "On oxides and halides with a U in our tests, it told rightly whether a magnet has a net moment or is an antiferromagnet in 158 of 184, missed measured ordered moments by 0.3 μB on average, and gave an order to 10 of 11 that really have none. Its competing phases and elements may have used one too. Put on one zero, their energies agreed within 0.13 meV per atom in nine of ten, but about one magnetic run in fifty ended in another state."}, "notes": ["The moments are spins alone, and a site's is that within a sphere whose radius is about 0.4 of its atom's shortest bond.", "A label such as O1 counts that element's sites, in the structure's order.", "In our tests on oxides, the gap in r²SCAN with a U missed measured ones by 0.5 eV on average, and was about as often too wide as too narrow."], "caution": "Some of these results are doubtful; see the notes after them.", "values": {"magnetic_order": "antiferromagnetic", "kind_of_order_is_decided_in_this_method": true, "net_moment_μB_per_formula_unit": 0.0, "site_moments_μB": {"Fe": [4.06, -4.06], "O1": [0.06, -0.06], "O2": [0.07, -0.07], "O4": [0.07, -0.07]}, "list_of_orders": [{"order": "the ground state's order (spins opposed in none of the Fe–Fe pairs at 5.03 Å, all at 5.19 Å and none at 6.90 Å)", "energy_meV_per_magnetic_atom": -6.5}, {"order": "spins opposed in none of the Fe–Fe pairs at 5.03 Å, all at 5.19 Å and all at 6.90 Å", "energy_meV_per_magnetic_atom": -6.5}, {"order": "spins opposed in none of the Fe–Fe pairs at 5.03 Å, all at 5.19 Å and half at 6.90 Å", "energy_meV_per_magnetic_atom": -6.5}, {"order": "spins opposed in all of the Fe–Fe pairs at 5.03 Å, half at 5.19 Å and half at 6.90 Å", "energy_meV_per_magnetic_atom": -4.1}, {"order": "parallel spins", "energy_meV_per_magnetic_atom": 0}]}, "measured": ["The measured magnetic order is antiferromagnetic, at 1.6 K, by neutron diffraction, on a powder (Sebastian et al., arXiv:2201.10467, 2022).", "A real order can be non-collinear, or repeat over a longer distance than any of the few arrangements that are calculated.", "Measured: saturation moment per atom 0.375 μB (powder, in a saturating field, 1.4 K, pulsed-field magnetisation to 50 T)."], "structure": {"cell": {"a": 9.087, "b": 5.032, "c": 13.806, "beta": 91.54}, "sites": [["Na", "4e", 0, 0.0514, 0.25], ["Na", "8f", 0.1694, 0.4554, 0.633], ["Fe", "4a", 0, 0, 0], ["P", "8f", 0.1692, 0.4782, 0.8865], ["O", "8f", 0.0759, 0.2185, 0.8839], ["O", "8f", 0.1105, 0.3298, 0.4634], ["O", "8f", 0.1669, 0.3851, 0.2888], ["O", "8f", 0.1698, 0.1029, 0.0858]], "relaxed_in": "r²SCAN+U (U = 2.5 eV on Fe)", "starting_structure": "a calculated one from the Materials Project"}, "ground_state": {"method": "r²SCAN+U", "program": "dft", "energy_above_hull_meV_per_atom": 0}, "notes_on_the_results": {"notes": ["By their coarse meshes of k-points, the list's energies can be several meV off.", "Spins are parallel out to 5.03 Å, and opposed in all of the Fe–Fe pairs at 5.19 Å and in none at 6.90 Å. The spins form alternating (100) layers, 4.5 Å apart.", "This is the lowest state found from 11 collinear starts. The list's distances and energies, per Fe, are from rougher runs with fewer k-points, on the structure relaxed from parallel spins. With the full k-points, and relaxed only where that promised a gain, this state lies 6.5 meV per Fe below parallel spins. Relaxing this order promised next to no gain, so its structure is the one to which the parallel start relaxed. The list leaves out further states, from −3.9 up."]}}